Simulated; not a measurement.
{"formula": "SrZnTeO5", "space_group": "C2/c", "property": "quasiparticle band gap", "method": {"name": "G₀W₀ from r²SCAN, without phonons or spin–orbit coupling, but for the values that name the coupling", "program": "dft", "known_error": "In our tests on 25 oxides such as SnO₂, CaO and LaAlO₃, G₀W₀ from r²SCAN missed 12 measured band gaps by 0.4 eV on average, either way, and lay 0.3 above 13 edges of absorption."}, "notes": ["For the gap with spin–orbit coupling, each band edge is moved as the coupling moves it in r²SCAN.", "Excitons absorb light below this gap: by some tens of meV in a covalent semiconductor, by up to several tenths of an eV in an oxide, and by 1 to 4 eV where molecular ions or separate groups, such as NO₂⁻ or VO₄³⁻, hold them.", "The DFT code gives the quasiparticle levels, and our own scripts extrapolate them in plane waves and k-points and interpolate them onto a denser mesh of k-points.", "Coordinates of k are in the reciprocal axes of the conventional cell."], "caution": "Some of these results are doubtful; see the notes after them.", "values": {"band_gap_eV": 4.36, "gap_type": "direct, or nearly so", "valence_top_at": "Γ", "conduction_bottom_at": "Γ", "least_direct_gap_eV": 4.36, "numerical_error_eV": 0.07, "quasiparticle_weight_at_valence_top": 0.77, "quasiparticle_weight_at_conduction_bottom": 0.83, "gap_between_the_same_states_in_r²SCAN_eV": 2.51, "gap_between_the_same_states_with_bare_exchange_eV": 12.2, "band_gap_with_spin_orbit_eV": 4.37, "least_direct_gap_with_spin_orbit_eV": 4.37}, "structure": {"cell": {"a": 6.773, "b": 9.397, "c": 7.418, "beta": 113.18}, "sites": [["Sr", "4e", 0, 0.334, 0.25], ["Zn", "4e", 0, 0.6911, 0.25], ["Te", "4a", 0, 0, 0], ["O", "4e", 0, 0.0655, 0.25], ["O", "8f", 0.094, 0.1902, 0.586], ["O", "8f", 0.206, 0.4464, 0.9222]], "relaxed_in": "r²SCAN", "starting_structure": "a calculated one from the Alexandria database"}, "ground_state": {"method": "r²SCAN", "program": "dft", "energy_above_hull_meV_per_atom": 5, "band_gap_eV": 2.5, "band_gap_with_spin_orbit_eV": 2.5, "magnetic_order": "none"}, "notes_on_the_results": {"notes": ["Other k-points, in another valley or along a flat band, lie so near an edge in energy that whether the gap is direct is too close to tell. Taken at face value, the valence band is about as high at the zone-boundary point k = (0.5, 0.5, 0) as at Γ.", "On 27 k-points, with the screening and the empty bands cut off at 100 eV, G₀W₀'s gap is an unconverged 4.22 eV. Extrapolating the mesh, from 16 and 27 points, changes that by −0.01 eV. Extrapolating the basis, by runs with harder PAW files and cutoffs of up to 260 eV on a coarser mesh, and by a remainder that is fitted to higher cutoffs in small cells, changes it by +0.15 eV. The numerical error is about ±0.07 eV, mostly from the basis.", "Spin–orbit coupling changes r²SCAN's gap by under 0.02 eV."]}, "run_times": {"this_property": ["G₀W₀@r²SCAN quasiparticle energies with their ground state, 4 runs (16 atoms): from 15 s (3 k-points, 561 bands, 100 eV screening cutoff) to 64 s (16 k-points, 561 bands, 100 eV screening cutoff) on 4 vCPUs (Intel Xeon), summing to 2.8 min.", "G₀W₀@r²SCAN quasiparticle energies with their ground state, 2 runs (16 atoms): 21 s (3×3×3 k-mesh, 561 bands, 100 eV screening cutoff) and 46 s (3 k-points, 2,142 bands, 260 eV screening cutoff) on 16 vCPUs (Intel Xeon).", "r²SCAN single point with band energies (16 atoms, 45 k-points, bands at 12 k-points): 12 s on 4 vCPUs (Intel Xeon).", "r²SCAN+SOC single point with band energies (16 atoms, 45 k-points, with a search for the band edges over many further k-points): 28 s on 16 vCPUs (Intel Xeon).", "Together these used 37 vCPU-minutes."]}}